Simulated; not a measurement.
{"formula": "GaCr3VSe8", "space_group": "R3m", "property": "magnetic ground state among collinear orders", "method": {"name": "r²SCAN", "program": "dft", "known_error": "On metals of V to Ni other than oxides and halides in our tests, it told rightly whether a magnet has a net moment or is an antiferromagnet in 82 of 96, made strong magnets' net moments 14% too large on average, and gave moments to 13 of 22 that have no magnetic order. Its competing phases and elements may have used one too. Put on one zero, their energies agreed within 0.13 meV per atom in nine of ten, but about one magnetic run in fifty ended in another state."}, "notes": ["The moments are spins alone, and a site's is that within a sphere whose radius is about 0.4 of its atom's shortest bond.", "A label such as Se1 counts that element's sites, in the structure's order.", "The polarisation is averaged over about 0.1 eV.", "Moments that are too large can reverse the polarisation's sign, as they do in iron.", "In our tests r²SCAN made most magnetic metals' net moments too large, a few by over half. A weak moment can be several times too large, and even a large one may not be real.", "Without a U, r²SCAN can turn an insulating sulfide or selenide with moments into a metal, as r²SCAN did GaV₄S₈ in our tests, though most such metals had no gap in HSE06 either."], "caution": "Some of these results are doubtful; see the notes after them.", "structure": {"cell": {"a": 7.368, "c": 17.871}, "sites": [["Ga", "3a", 0, 0, 0], ["Cr", "9b", 0.1573, 0.8427, 0.4585], ["V", "3a", 0, 0, 0.6046], ["Se", "3a", 0, 0, 0.3775], ["Se", "3a", 0, 0, 0.8647], ["Se", "9b", 0.1518, 0.8482, 0.708], ["Se", "9b", 0.1684, 0.8316, 0.2035]], "relaxed_in": "r²SCAN", "starting_structure": "a calculated one from the Materials Project"}, "values": {"magnetic_order": "ferromagnetic", "kind_of_order_is_decided_in_this_method": true, "net_moment_μB_per_formula_unit": 10.0, "magnetisation_T": 0.42, "site_moments_μB": {"Ga": 0.04, "Cr": 2.85, "V": 1.62, "Se1": -0.16, "Se2": -0.08, "Se3": -0.11, "Se4": -0.16}, "spin_polarisation_at_fermi_level_percent": 99, "list_of_orders": [{"order": "parallel spins", "energy_meV_per_magnetic_atom": 0}, {"order": "spins opposed in none of the Cr–V pairs at 3.29 Å, 2/3 of the Cr–Cr pairs at 3.89 Å and 1/3 of the Cr–V pairs at 4.03 Å", "energy_meV_per_magnetic_atom": 23}, {"order": "spins opposed in 1/3 of the Cr–V pairs at 3.29 Å, none of the Cr–Cr pairs at 3.89 Å and none of the Cr–V pairs at 4.03 Å", "energy_meV_per_magnetic_atom": 24}, {"order": "spins opposed in all of the Cr–V pairs at 3.29 Å, none of the Cr–Cr pairs at 3.89 Å and none of the Cr–V pairs at 4.03 Å (0.8 μB on V)", "energy_meV_per_magnetic_atom": 38}]}, "ground_state": {"method": "r²SCAN", "program": "dft", "energy_above_hull_meV_per_atom": 10}, "notes_on_the_results": {"notes": ["By their coarse meshes of k-points, the list's energies can be several meV off.", "This is the lowest state found from 11 collinear starts. The list's distances and energies, per Cr or V atom, are from rougher runs with fewer k-points, on the structure relaxed from parallel spins. With the two compared states relaxed and with the full k-points, the best other state (spins opposed in 2/3 of the Cr–V pairs at 3.29 Å, none of Cr–Cr at 3.89 Å and none of Cr–V at 4.03 Å) lies 12.8 meV per Cr or V atom higher. The gap depends on the magnetic order: on the k-points of the final runs in r²SCAN, an order with opposed spins at +12.8 meV per Cr or V atom has a gap of about 0.4 eV, where the given order has none. The list leaves out further states, from +26 up.", "The V ions lie on a symmetry axis and, by a rough count from the net moment, may have their d level partly filled, and no run started from a Jahn–Teller distortion that alternates from ion to ion. So r²SCAN could have missed a gap that needs such a distortion, or an order of the orbitals or charges.", "It isn't a half-metal: the minority spin has a gap of 0.42 eV, but the Fermi level lies 0.11 eV above it."]}}